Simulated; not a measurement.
{"material": "amorphous Zr₆₅Ta₁₆Si₁₀Ti₉", "family": "amorphous metals", "design": {"base": "Zr", "second": "Ti", "second_percent": 9, "third": "Ta", "third_percent": 16, "fourth": "Si", "fourth_percent": 10}, "nominal_atomic_percent": {"Si": 10.0, "Ta": 16.0, "Ti": 9.0, "Zr": 65.0}, "method": "One cell of this glass, which learned potentials quenched from the melt and DFT then relaxed. One cell's values scatter about the glass's. So fast a quench leaves more disorder than a real glass has, and the composition may really crystallise or unmix. VASP then calculated the cells in r²SCAN at one k-point, without spin. A cell counts as relaxed if no force is over 0.15 eV/Å. For the moduli, our DFT code relaxed the atoms of this cell further, to a tolerance of 0.01 eV/Å, in r²SCAN at one k-point, at VASP's volume and with spin treated as in VASP. No atom moved by more than 0.09 Å. Our DFT code then relaxed the atoms again under each of six strains, at ±1%. A cell gives no moduli if an atom then moves by over 0.15 Å. One k-point is coarse for a metal, so a finer mesh could move the moduli either way. The moduli are Voigt's averages, an upper bound. Neighbours are counted within the mean of their solid-angle shells, and their means are over the atoms. The mean bond length averages each kind of bond's median. The formation energy is from the elements' crystals and molecules, whose runs had their own cutoff and k-meshes, with no correction.", "check_against_measurements": {"summary": "Against measurements on amorphous metals, this method's mean error, and its root-mean-square error in a change, were: density 3% high and 9% (31 cases); Young's modulus 9% low and 17% (58 cases, and 2 with no value). Over amorphous materials of all sorts, they were 1% high and 2% for 50 bond lengths, and 1% high and 13% for 53 coordination numbers. No formation energy or thermal conductivity was compared. Magnetisations were compared almost only for alloys rich in Fe, Co and Ni. The spins start parallel, so a dilute alloy can keep a moment here and really be no ferromagnet, as Co₄₅Y₅₅ did, with 0.12 T. Moduli for which DFT relaxed the atoms under strain, as here, weren't compared with measurements. In those that were, a learned potential proposed how the atoms shift, which relaxes them less fully, and so gives stiffer values. So this record's method is probably further below measured moduli, on average, than that comparison shows.", "properties": {"density": {"bar": "missed, with an error in a change of 9%, against a bar of 5.5% and 80% for predicting no change", "least_change_taken_as_resolved": "10%"}, "Young's modulus": {"bar": "unchecked", "least_change_taken_as_resolved": "22%"}}}, "atoms_in_the_cell": {"Si": 10, "Ta": 16, "Ti": 9, "Zr": 65}, "density_g_per_cm3": 7.549, "youngs_modulus_gpa": 74.021, "mean_coordination": 12.18, "mean_bond_length_angstrom": 3.104, "formation_energy_ev_per_atom": -0.057, "bulk_modulus_gpa": 109.1, "shear_modulus_gpa": 26.685, "failures": [], "structure_from_the_learned_potential": {"cubic_cell_side_angstrom": 12.817, "positions_angstrom": {"Si": [[8.474, 0.588, 8.822], [0.164, 7.898, 9.844], [11.545, 2.31, 2.488], [2.881, 2.636, 3.224], [4.341, 9.854, 9.105], [3.471, 2.376, 7.801], [9.889, 4.97, 9.187], [7.832, 4.107, 4.708], [0.694, 4.803, 6.592], [12.084, 4.023, 11.66]], "Ta": [[8.424, 6.477, 0.274], [10.969, 3.841, 7.002], [8.091, 6.49, 10.222], [10.945, 0.11, 7.721], [10.341, 4.173, 4.31], [0.993, 12.14, 7.477], [1.507, 10.225, 9.686], [7.865, 8.944, 1.547], [12.119, 1.658, 12.662], [3.387, 4.889, 11.89], [5.694, 5.778, 9.264], [6.174, 0.039, 4.842], [2.357, 10.977, 1.337], [2.323, 8.311, 2.447], [6.693, 1.199, 1.523], [9.316, 8.861, 6.397]], "Ti": [[4.934, 0.235, 12.093], [11.162, 12.544, 2.729], [1.555, 6.434, 4.582], [1.126, 5.874, 11.455], [3.508, 7.513, 0.167], [7.712, 11.61, 6.866], [8.796, 8.94, 11.534], [0.857, 6.372, 1.3], [11.881, 6.652, 3.222]], "Zr": [[7.296, 1.515, 11.367], [10.193, 9.289, 3.735], [6.973, 9.035, 4.75], [3.005, 10.875, 4.095], [10.891, 4.666, 1.323], [6.186, 4.962, 11.995], [3.279, 12.666, 9.133], [11.401, 9.887, 10.811], [1.33, 7.29, 7.473], [5.559, 2.697, 3.928], [3.129, 0.831, 5.535], [1.526, 2.84, 10.599], [10.993, 6.578, 11.381], [0.004, 12.803, 9.991], [2.837, 4.846, 8.747], [7.696, 3.436, 9.086], [12.713, 11.639, 12.764], [3.739, 10.442, 11.719], [11.637, 1.506, 5.149], [9.955, 12.647, 11.087], [0.742, 2.233, 7.556], [3.188, 4.266, 5.618], [4.267, 0.14, 2.373], [0.174, 11.763, 4.896], [2.214, 0.59, 12.355], [12.064, 9.893, 7.639], [2.513, 9.824, 6.971], [5.044, 10.984, 6.644], [1.185, 3.537, 0.946], [6.372, 11.608, 9.769], [8.768, 1.63, 3.582], [5.889, 6.814, 1.84], [0.461, 3.883, 4.047], [12.581, 5.109, 9.075], [8.835, 6.598, 3.497], [6.993, 8.634, 8.335], [9.251, 10.603, 8.934], [0.388, 8.85, 4.992], [9.439, 1.282, 0.808], [8.334, 5.841, 6.9], [9.232, 3.895, 11.785], [8.643, 2.016, 6.441], [3.086, 7.627, 10.068], [4.419, 2.791, 0.737], [5.842, 5.87, 4.704], [12.73, 9.965, 2.368], [6.034, 8.265, 11.548], [9.918, 10.88, 0.87], [5.08, 9.881, 1.905], [5.902, 0.979, 7.648], [11.431, 6.53, 5.83], [10.408, 7.585, 8.617], [4.474, 7.198, 7.251], [4.738, 2.74, 10.224], [3.939, 8.106, 4.592], [10.813, 2.371, 9.593], [7.137, 11.342, 12.656], [1.042, 0.698, 2.521], [3.391, 5.313, 2.516], [5.803, 3.834, 6.903], [7.597, 4.038, 1.875], [9.906, 11.738, 5.303], [7.759, 11.541, 2.923], [10.839, 8.065, 0.974], [0.966, 8.751, 12.412]]}}, "structure_relaxed_by_dft": {"cubic_cell_side_angstrom": 12.801, "positions_angstrom": {"Si": [[8.457, 0.566, 8.784], [0.166, 7.849, 9.857], [11.615, 2.321, 2.449], [2.877, 2.644, 3.2], [4.358, 9.901, 9.149], [3.446, 2.337, 7.775], [9.864, 4.98, 9.134], [7.829, 4.116, 4.679], [0.636, 4.78, 6.544], [12.123, 4.001, 11.654]], "Ta": [[8.357, 6.453, 0.238], [10.928, 3.844, 6.964], [8.121, 6.587, 10.143], [10.938, 0.121, 7.659], [10.349, 4.188, 4.294], [0.987, 12.229, 7.383], [1.528, 10.181, 9.817], [7.769, 8.955, 1.579], [12.117, 1.607, 12.58], [3.434, 4.97, 11.919], [5.805, 5.811, 9.108], [6.16, 0.146, 4.856], [2.38, 10.892, 1.413], [2.388, 8.251, 2.449], [6.716, 1.169, 1.563], [9.398, 8.987, 6.453]], "Ti": [[4.864, 0.289, 12.069], [11.161, 12.559, 2.782], [1.513, 6.471, 4.58], [1.184, 5.82, 11.395], [3.486, 7.618, 0.117], [7.71, 11.572, 6.863], [8.722, 9.066, 11.63], [1.007, 6.259, 1.236], [11.912, 6.75, 3.08]], "Zr": [[7.246, 1.525, 11.383], [10.114, 9.25, 3.69], [6.992, 8.875, 4.868], [3.081, 10.905, 4.146], [10.872, 4.658, 1.311], [6.223, 4.95, 11.821], [3.254, 12.624, 9.206], [11.344, 9.766, 10.936], [1.332, 7.25, 7.478], [5.526, 2.77, 3.853], [3.154, 0.889, 5.487], [1.62, 2.772, 10.628], [11.005, 6.522, 11.406], [12.742, 12.652, 9.933], [2.921, 4.81, 8.788], [7.685, 3.409, 9.021], [12.547, 11.568, 0.032], [3.783, 10.477, 11.746], [11.732, 1.528, 5.135], [9.877, 12.599, 11.066], [0.713, 2.259, 7.592], [3.188, 4.291, 5.623], [4.277, 0.135, 2.311], [0.216, 11.703, 4.805], [2.106, 0.369, 12.25], [12.137, 9.934, 7.791], [2.495, 9.847, 7.051], [5.027, 10.991, 6.642], [1.229, 3.465, 0.885], [6.373, 11.642, 9.76], [8.82, 1.623, 3.568], [5.892, 6.658, 1.713], [0.46, 3.969, 3.926], [12.597, 5.052, 9.089], [8.815, 6.553, 3.395], [6.993, 8.676, 8.232], [9.203, 10.544, 9.039], [0.298, 8.888, 5.064], [9.49, 1.404, 0.811], [8.268, 5.911, 6.845], [9.257, 3.867, 11.72], [8.587, 1.992, 6.388], [3.126, 7.595, 10.029], [4.397, 2.789, 0.684], [5.793, 5.852, 4.609], [12.74, 9.894, 2.37], [6.021, 8.19, 11.478], [9.683, 11.087, 1.031], [5.063, 9.656, 2.118], [5.889, 0.992, 7.665], [11.408, 6.543, 5.747], [10.45, 7.583, 8.589], [4.496, 7.192, 7.254], [4.743, 2.682, 10.186], [3.8, 8.109, 4.782], [10.817, 2.369, 9.6], [6.986, 11.362, 12.712], [1.095, 0.652, 2.432], [3.404, 5.323, 2.522], [5.787, 3.768, 6.853], [7.661, 3.999, 1.798], [9.958, 11.729, 5.277], [7.636, 11.473, 3.114], [10.667, 8.254, 0.934], [0.887, 8.676, 12.469]]}}, "run_times": ["tight r²SCAN relaxation in our DFT code, 6 runs (100 atoms): 46 to 109 s each on 16 vCPUs (AMD EPYC, Intel Xeon).", "r²SCAN relaxations in our DFT code at a strain of each sign, 20 runs (100 atoms): 81 to 209 s each on 16 vCPUs (AMD EPYC, Intel Xeon)."]}